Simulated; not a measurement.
{"material": "amorphous SiO₂/largely crystalline HfO₂ with an oxide layer of 75% B and 25% Nb", "family": "dipole layers between amorphous silica and largely crystalline hafnia", "design": {"dopant": "Nb", "codopant": "B", "share": 75}, "added_cations_1e14_per_cm2": {"B": 5.44, "Nb": 1.81}, "method": "Learned potentials made this structure. NEP89 quenched the two films, and PET-MAD relaxed them, and then, with every mass set to 25 u, melted the middle of the stack at 5000 K, held it at 3200 K for 4.5 ps, cooled it to 1400 K in 9 ps and then to 100 K, and relaxed it. r²SCAN at 500 eV (PAW, Γ point, dipole correction) then relaxed it for up to 12 steps, towards 0.12 eV/Å. Atoms tagged 0 stayed where the potentials put them, and those tagged 2 moved as one body. The undoped stacks' and crystalline oxides' values were calculated beforehand in the DFT code, with the same PAW files. A threshold shift is the vacuum step of a blank, which is the same stack with a layer of HfO₂, less this stack's.", "check_against_measurements": "This method missed its check: for six elements, differences between mean shifts were 0.32 V off, where 0.25 was allowed and predicting no change gives 0.44. That supports a large change's direction, and not its size. The other quantities are unchecked. No measured shift was compared for B. No measured shift was compared for Nb.", "limits": "There is no silicon channel, gate metal or fixed charge, and the layer was put at the interface by hand. The potentials have no explicit long-range electrostatics. PET-MAD's energies favour large dipoles more than r²SCAN's do, so it probably exaggerates differences between layers. The slab's free faces can set its gap. The melt's height is fixed by an assumed volume for each oxide, which the added thickness mostly repeats.", "note": "This is one small glass. Its step scatters from glass to glass by 0.6 to 1.2 V, depending on the layer, so only the mean of many is a prediction. A state's shares are as the DFT code divides it among the atoms, and another division would give other shares.", "zero_of_the_shifts": "The blank only adds HfO₂ to HfO₂, which should shift nothing, yet its vacuum step lies 0.26 ± 0.05 V from that of the stack with no layer, for an unknown cause. So the zero of these shifts is unsure by about that much, and those from the blank were mostly more negative than the measured ones. This layer's mean shift is negative from the blank and positive from the stack with no layer, so the calculation doesn't show which way it moves a threshold.", "threshold_shift_of_all_cells_V": {"mean": -0.099, "standard_error": 0.079, "cells": 126, "mean_from_the_stack_with_no_layer": 0.168}, "r2SCAN": {"vacuum_step_hafnia_less_silica_eV": -1.799, "slab_gap_eV": 3.85, "highest_filled_state_shares": {"O": 0.94, "Si": 0.0, "Hf": 0.05, "Nb": 0.0, "B": 0.01}, "lowest_empty_state_shares": {"O": 0.32, "Si": 0.0, "Hf": 0.03, "Nb": 0.62, "B": 0.03}, "threshold_shift_V": -0.128, "largest_force_left_eV_per_angstrom": 0.097, "dopants": {"B": {"effective_coordination_number": 2.92, "oxygen_bond_angstrom": 1.375, "share_of_its_oxygens_on_Si": 0.12, "share_of_its_oxygens_on_Hf": 0.65}, "Nb": {"effective_coordination_number": 4.73, "oxygen_bond_angstrom": 1.932, "share_of_its_oxygens_on_Si": 0.0, "share_of_its_oxygens_on_Hf": 0.67}}, "Si_O_Si_bridges": 46, "oxygens_on_one_Si": 4, "O_O_bonds": 0}, "structure_from_the_learned_potentials": {"cell_angstrom": [10.5, 10.5, 29.0], "elements": "O O O O Si O O Si Si Si O O Si O O O O Si Si O O O O O Si Si O Si O O O O O Si Si Si O Si Si Si Si O O O O O O Si O O O O O O O O O O Si Si Si O O Si O O Si O O O Si O O O O O Hf O O Hf O O O O Hf O O O O O O O Hf O Hf O Hf O O Hf O O Hf Hf Hf Hf O Hf Hf O O Hf O O Hf O O O O O O Hf Hf O Hf O O O O O Hf Hf Hf O O Hf O Hf O O Hf O O O Nb O O O B O O Nb O O O O B B O B B O O O B O", "tags": "1011010000011000100100010110010101111111100011011001010111101110100100012111122221221221111122111222111211122112121221212111211212122222122112221111111111111111111111", "positions_angstrom": [[2.21, 6.885, 10.398], [8.428, 9.501, 7.491], [1.254, 2.348, 9.673], [5.715, 2.764, 14.476], [6.46, 1.243, 6.014], [8.681, 8.382, 12.098], [7.334, 5.438, 5.731], [0.918, 10.482, 6.528], [5.293, 10.36, 8.259], [8.407, 6.592, 6.189], [3.147, 2.494, 6.097], [0.079, 5.47, 10.75], [7.263, 8.127, 11.349], [2.041, 4.934, 6.067], [6.105, 4.55, 7.981], [6.341, 0.931, 7.607], [5.14, 10.341, 9.834], [0.314, 2.493, 8.341], [7.405, 8.448, 8.186], [1.801, 9.749, 10.094], [0.814, 1.424, 7.251], [8.409, 8.034, 5.359], [5.873, 8.886, 7.797], [4.76, 5.328, 10.135], [0.693, 5.272, 6.935], [5.176, 10.297, 11.444], [3.732, 9.944, 11.984], [3.574, 0.929, 6.142], [9.287, 2.164, 8.734], [5.4, 2.853, 9.888], [3.861, 0.274, 7.618], [6.253, 9.232, 11.957], [2.281, 0.068, 5.63], [0.45, 9.374, 9.283], [2.445, 7.15, 11.981], [0.59, 4.924, 12.238], [7.009, 4.98, 14.375], [0.795, 6.541, 9.711], [9.047, 1.29, 10.076], [6.187, 3.934, 13.475], [2.176, 9.95, 11.653], [7.872, 6.982, 7.682], [10.147, 10.115, 5.58], [5.003, 0.852, 5.344], [5.473, 1.28, 11.985], [10.407, 7.893, 9.642], [0.218, 3.897, 7.6], [6.36, 2.284, 11.089], [1.581, 0.901, 12.041], [9.927, 5.966, 6.164], [1.153, 6.205, 8.163], [6.579, 6.666, 11.558], [7.592, 0.254, 5.354], [1.752, 8.564, 12.412], [3.555, 4.084, 8.108], [7.486, 1.325, 10.407], [4.047, 7.068, 12.107], [6.983, 3.343, 12.141], [0.916, 2.169, 11.279], [6.264, 4.364, 6.349], [5.112, 5.939, 11.605], [9.762, 10.366, 9.778], [1.663, 6.004, 12.821], [4.898, 4.13, 9.021], [9.805, 1.974, 11.341], [6.743, 2.852, 5.899], [3.355, 4.049, 6.482], [1.366, 3.523, 12.004], [0.94, 9.397, 7.732], [4.732, 4.597, 5.794], [8.635, 9.6, 5.881], [7.506, 8.436, 9.788], [4.535, 9.565, 21.84], [3.413, 8.314, 20.001], [0.854, 4.789, 19.754], [5.718, 2.437, 17.608], [7.302, 5.933, 19.452], [7.304, 0.819, 23.6], [2.006, 9.563, 21.634], [0.764, 2.565, 23.223], [7.304, 7.821, 23.612], [6.227, 4.122, 19.536], [7.304, 4.314, 23.606], [4.861, 4.319, 23.649], [2.081, 3.316, 16.304], [4.861, 7.813, 23.651], [4.54, 2.567, 21.835], [8.759, 8.728, 16.266], [0.733, 0.885, 19.638], [9.792, 9.48, 18.896], [3.393, 4.097, 20.017], [8.916, 7.171, 14.104], [6.009, 2.566, 23.229], [9.783, 9.565, 21.843], [4.551, 4.013, 18.411], [4.835, 6.018, 17.982], [6.996, 2.185, 19.296], [4.862, 0.818, 23.651], [7.255, 6.074, 21.651], [6.008, 9.565, 23.232], [2.859, 6.897, 16.808], [3.288, 0.849, 20.011], [5.045, 1.565, 15.863], [0.759, 6.066, 23.225], [1.945, 2.521, 19.56], [9.767, 1.027, 18.198], [0.611, 2.801, 17.847], [3.421, 7.816, 22.12], [6.004, 6.066, 23.232], [8.748, 4.712, 19.922], [2.091, 9.582, 15.696], [8.668, 7.817, 22.134], [9.416, 4.637, 15.762], [7.254, 9.567, 21.647], [7.707, 9.594, 19.5], [4.538, 6.068, 21.832], [10.116, 4.319, 23.653], [6.18, 8.781, 18.324], [2.057, 7.819, 23.598], [8.166, 7.686, 20.029], [9.784, 6.069, 21.839], [4.317, 9.837, 19.115], [1.138, 9.234, 19.701], [4.085, 10.277, 17.021], [3.424, 4.317, 22.117], [3.687, 4.672, 16.517], [6.22, 10.458, 15.401], [2.011, 2.568, 21.634], [0.848, 7.216, 19.85], [2.058, 4.313, 23.591], [9.822, 4.491, 18.085], [3.426, 0.816, 22.118], [8.672, 4.318, 22.132], [10.117, 0.817, 23.652], [9.787, 2.569, 21.839], [0.763, 9.563, 23.224], [8.218, 5.837, 17.65], [8.674, 0.817, 22.129], [2.057, 0.814, 23.588], [8.527, 0.951, 20.059], [7.994, 6.185, 15.496], [2.008, 6.072, 21.638], [10.115, 7.814, 23.656], [7.26, 2.572, 21.645], [0.142, 9.2, 15.67], [5.969, 0.463, 19.699], [2.196, 9.555, 18.063], [3.123, 2.594, 17.974], [2.786, 9.808, 16.832], [5.004, 4.777, 12.73], [0.731, 3.417, 14.884], [6.95, 9.185, 16.515], [8.62, 2.791, 18.158], [9.949, 4.722, 13.385], [10.052, 9.218, 13.882], [10.381, 0.377, 16.405], [1.173, 5.994, 20.309], [1.514, 6.526, 16.76], [6.47, 7.512, 15.861], [10.185, 4.238, 14.675], [3.832, 5.965, 17.047], [3.195, 1.983, 15.42], [1.132, 5.251, 17.092], [0.576, 7.448, 16.406], [9.204, 8.236, 13.346], [7.808, 0.25, 17.751]]}, "structure_after_r2SCAN": {"cell_angstrom": [10.5, 10.5, 29.0], "elements": "O O O O Si O O Si Si Si O O Si O O O O Si Si O O O O O Si Si O Si O O O O O Si Si Si O Si Si Si Si O O O O O O Si O O O O O O O O O O Si Si Si O O Si O O Si O O O Si O O O O O Hf O O Hf O O O O Hf O O O O O O O Hf O Hf O Hf O O Hf O O Hf Hf Hf Hf O Hf Hf O O Hf O O Hf O O O O O O Hf Hf O Hf O O O O O Hf Hf Hf O O Hf O Hf O O Hf O O O Nb O O O B O O Nb O O O O B B O B B O O O B O", "tags": "1011010000011000100100010110010101111111100011011001010111101110100100012111122221221221111122111222111211122112121221212111211212122222122112221111111111111111111111", "positions_angstrom": [[2.183, 6.917, 10.396], [8.428, 9.501, 7.491], [1.265, 2.34, 9.659], [6.081, 3.039, 14.432], [6.46, 1.243, 6.014], [8.625, 8.111, 12.059], [7.334, 5.438, 5.731], [0.918, 10.482, 6.528], [5.293, 10.36, 8.259], [8.407, 6.592, 6.189], [3.147, 2.494, 6.097], [0.06, 5.466, 10.657], [7.214, 8.124, 11.295], [2.041, 4.934, 6.067], [6.105, 4.55, 7.981], [6.341, 0.931, 7.607], [5.155, 10.371, 9.84], [0.314, 2.493, 8.341], [7.405, 8.448, 8.186], [1.813, 9.756, 10.1], [0.814, 1.424, 7.251], [8.409, 8.034, 5.359], [5.873, 8.886, 7.797], [4.663, 5.322, 10.112], [0.693, 5.272, 6.935], [5.206, 10.34, 11.45], [3.759, 9.967, 11.982], [3.574, 0.929, 6.142], [9.287, 2.164, 8.734], [5.402, 2.852, 9.874], [3.861, 0.274, 7.618], [6.293, 9.272, 11.961], [2.281, 0.068, 5.63], [0.46, 9.394, 9.284], [2.403, 7.166, 11.977], [0.554, 4.935, 12.132], [7.238, 5.36, 13.97], [0.784, 6.569, 9.682], [9.057, 1.295, 10.078], [6.4, 4.158, 13.319], [2.198, 9.975, 11.653], [7.872, 6.982, 7.682], [10.147, 10.115, 5.58], [5.003, 0.852, 5.344], [5.513, 1.329, 11.996], [10.401, 7.918, 9.637], [0.218, 3.897, 7.6], [6.392, 2.315, 11.056], [1.62, 0.934, 12.032], [9.927, 5.966, 6.164], [1.153, 6.205, 8.163], [6.476, 6.698, 11.401], [7.592, 0.254, 5.354], [1.753, 8.593, 12.424], [3.555, 4.084, 8.108], [7.497, 1.314, 10.406], [3.996, 7.063, 12.126], [7.074, 3.443, 11.988], [0.932, 2.181, 11.264], [6.264, 4.364, 6.349], [5.042, 5.958, 11.553], [9.773, 10.374, 9.787], [1.597, 6.012, 12.785], [4.898, 4.13, 9.021], [9.823, 1.983, 11.337], [6.743, 2.852, 5.899], [3.355, 4.049, 6.482], [1.381, 3.56, 11.947], [0.94, 9.397, 7.732], [4.732, 4.597, 5.794], [8.635, 9.6, 5.881], [7.518, 8.498, 9.774], [4.332, 9.682, 21.399], [3.235, 8.457, 19.541], [0.635, 4.936, 19.353], [5.57, 2.543, 17.292], [7.038, 6.058, 19.009], [7.101, 0.935, 23.159], [1.803, 9.68, 21.193], [0.561, 2.682, 22.781], [7.101, 7.938, 23.171], [6.017, 4.224, 19.238], [7.101, 4.43, 23.165], [4.658, 4.436, 23.208], [2.054, 3.536, 15.898], [4.658, 7.93, 23.21], [4.337, 2.684, 21.394], [8.578, 8.695, 15.884], [0.551, 0.984, 19.221], [9.614, 9.585, 18.5], [3.175, 4.206, 19.584], [9.632, 7.365, 14.078], [5.806, 2.682, 22.788], [9.58, 9.681, 21.402], [4.415, 4.101, 18.052], [4.906, 6.143, 17.735], [6.844, 2.341, 18.962], [4.659, 0.934, 23.21], [7.052, 6.19, 21.21], [5.805, 9.682, 22.791], [2.871, 7.091, 16.674], [3.128, 0.993, 19.573], [5.06, 1.751, 15.467], [0.556, 6.182, 22.784], [1.773, 2.601, 19.119], [9.594, 1.129, 17.767], [0.447, 2.92, 17.474], [3.218, 7.932, 21.679], [5.801, 6.183, 22.791], [8.501, 4.794, 19.501], [1.968, 9.706, 15.262], [8.465, 7.934, 21.692], [9.339, 4.773, 15.544], [7.051, 9.684, 21.206], [7.526, 9.7, 19.041], [4.335, 6.184, 21.391], [9.913, 4.436, 23.212], [5.966, 8.914, 17.857], [1.854, 7.935, 23.157], [7.91, 7.796, 19.592], [9.581, 6.186, 21.398], [4.154, 9.977, 18.645], [0.984, 9.358, 19.233], [3.968, 10.466, 16.542], [3.221, 4.433, 21.676], [3.691, 4.909, 16.219], [6.103, 10.575, 14.906], [1.808, 2.685, 21.193], [0.66, 7.363, 19.46], [1.854, 4.429, 23.15], [9.662, 4.58, 17.733], [3.223, 0.932, 21.676], [8.469, 4.434, 21.691], [9.914, 0.934, 23.21], [9.584, 2.686, 21.398], [0.56, 9.68, 22.783], [8.096, 6.015, 17.287], [8.471, 0.933, 21.688], [1.854, 0.93, 23.147], [8.353, 1.05, 19.616], [8.135, 6.527, 15.244], [1.805, 6.189, 21.197], [9.912, 7.93, 23.215], [7.056, 2.688, 21.204], [0.043, 9.212, 15.264], [5.818, 0.589, 19.257], [2.1, 9.803, 17.636], [2.963, 2.719, 17.523], [2.666, 9.993, 16.38], [5.044, 4.802, 12.682], [0.532, 3.366, 14.68], [6.762, 9.305, 16.06], [8.442, 2.882, 17.763], [9.837, 4.739, 13.184], [9.947, 9.552, 13.469], [10.216, 0.339, 16.038], [0.973, 6.134, 19.9], [1.517, 6.706, 16.568], [6.379, 7.605, 15.391], [10.053, 4.265, 14.469], [3.865, 6.165, 16.811], [3.305, 2.372, 14.93], [1.138, 5.397, 16.723], [0.584, 7.674, 16.356], [9.392, 8.329, 13.134], [7.668, 0.284, 17.255]]}, "run_times": ["melt and quench of 2 cells with the learned potential PET-MAD, 64 runs (166 atoms): 2,622 to 7,358 s each on 4 vCPUs (AMD EPYC, Intel Xeon).", "r²SCAN relaxation, 128 runs (166 atoms): 108 to 1,376 s each on 16 vCPUs (AMD EPYC, Intel Xeon).", "HSE06 single point, 4 runs (166 atoms): 600 to 848 s each on 16 vCPUs (AMD EPYC, Intel Xeon)."]}